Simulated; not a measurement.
{"formula": "BaSr8Au4", "space_group": "C2/m", "property": "Bader charges", "method": {"name": "r²SCAN, with Bader's analysis of the density", "program": "our DFT code", "known_error": "In our tests on over 100 crystals, our DFT code's and VASP's mean charges of an element differed by 0.01 e in the median, and by about 0.3 e at most, in perchlorates, where our DFT code's match a calculation with all the electrons."}, "notes": ["Sites are numbered by element in the order of the structure's list, and are given only where an element's atoms differ by 0.05 e or more.", "A Bader charge is not an oxidation state: in a salt it's usually smaller, and in an alloy it also counts how the atoms share the space.", "Our own script averages the atoms' charges, and gives any maximum of the density on a bond between two like atoms of a non-metal or metalloid to those atoms.", "Electrons between the atoms, as in an electride, count as an atom's unless the density has a maximum there.", "The values leave out spin–orbit coupling.", "The remaining notes are on the crystal's structure and ground state.", "r²SCAN can give a metal moments that are too large, or that the real one lacks, and can choose the wrong order."], "caution": "The crystal's structure or ground state is in some doubt; see the notes after the results.", "values": {"mean_charges_e": {"Ba": 0.26, "Sr": 1.04, "Au": -2.15}, "charges_of_unlike_sites_e": {"Sr1": 1.12, "Sr2": 0.98, "Sr3": 0.92, "Sr4": 1.15, "Au1": -2.18, "Au2": -2.12}, "mean_basin_volumes_Å3": {"Ba": 65.2, "Sr": 33.8, "Au": 59.4}}, "structure": {"cell": {"a": 22.073, "b": 4.541, "c": 15.019, "beta": 130.46}, "sites": [["Ba", "2a", 0, 0, 0], ["Sr", "4i", 0.0384, 0, 0.7385], ["Sr", "4i", 0.2908, 0, 0.9276], ["Sr", "4i", 0.331, 0, 0.6565], ["Sr", "4i", 0.3666, 0, 0.4069], ["Au", "4i", 0.1451, 0, 0.4624], ["Au", "4i", 0.337, 0, 0.1744]], "relaxed_in": "r²SCAN", "starting_structure": "a calculated one from the Alexandria database"}, "ground_state": {"method": "r²SCAN", "program": "our DFT code", "energy_above_hull_meV_per_atom": 24, "magnetic_order": "ferromagnetic", "kind_of_order_is_decided_in_this_method": false}, "notes_on_the_results": {"notes": ["The remaining notes are on the crystal's structure and ground state.", "The magnetic order is undecided, since the lowest states are too close to rank with confidence."]}, "run_times": {"this_property": ["Our DFT code, r²SCAN single point with Bader charges, 2 runs (13 atoms, 192 k-points, spin-polarised): 4.6 to 5.2 min each on 16 vCPUs (AMD EPYC)."]}}